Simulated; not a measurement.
{"formula": "TiMo(PO4)3", "space_group": "R3c", "property": "infrared spectrum", "method": {"name": "r²SCAN+U (U = 1.4 eV on Ti and 2.7 eV on Mo), from the harmonic vibrations at Γ and the Born charges, with those charges from Berry phases, and with the electronic permittivity in HSE06", "program": "dft", "known_error": "In our tests of r²SCAN on 200 measured infrared and Raman lines of 41 crystals, half of the frequencies were within 1.6% and nine in ten within 7%, soft ones worst, but no intensity was compared with a measurement; none of those tests was on a magnet."}, "notes": ["In our tests HSE06's electronic permittivity was 5% below the measured one in MnO, and 7 to 25% below PBEsol+U's in four oxides.", "By symmetry, the optical modes are 16A1 + 33E, seen in both Raman and infrared spectra; and 17A2, seen in neither.", "Only a few kinds of bond are examined in naming a mode's motion, so it may also stretch others.", "The lines are at their harmonic, transverse frequencies, and a negative one is imaginary. Stability away from Γ wasn't calculated. Intensities are areas, averaged over directions and for a mole of the formula as it's written. A relative one has the largest as 100, and is null where symmetry forbids the line. Brackets give the direction of the field that is absorbed. Only the main shares of the kinetic energy are given.", "The remaining notes are on the crystal's structure and ground state.", "The gap in r²SCAN+U may be too narrow, but a U on Mo or W can also open a gap in a crystal that is really a metal.", "r²SCAN+U can choose the wrong magnetic order, or give one to a crystal that really has none.", "A U can give moments to a compound with one d electron that really has none, as it does the metal SrVO₃, and VO₂, whose ions really pair."], "caution": "The crystal's structure or ground state is in some doubt; see the notes after the results.", "values": {"infrared_active_lines": 49, "strongest_line_cm-1": null, "as_calculated_for_the_unstable_structure": {"strongest_line_cm-1": 918, "its_intensity_km_per_mol": 6980, "total_intensity_km_per_mol": 32079, "highest_polar_longitudinal_frequency_cm-1": 1263, "lines": [{"frequency_cm-1": -326, "symmetry": "E (⊥ c)", "relative_intensity": 0, "raman_active": true, "kinetic_energy": "O 98%"}, {"frequency_cm-1": 35, "symmetry": "E (⊥ c)", "relative_intensity": 0, "raman_active": true, "kinetic_energy": "O 88%", "motion": "turns PO₄ groups"}, {"frequency_cm-1": 54, "symmetry": "A2", "relative_intensity": null, "raman_active": false, "kinetic_energy": "O 99%", "motion": "turns PO₄ groups"}, {"frequency_cm-1": 69, "symmetry": "E (⊥ c)", "relative_intensity": 8, "raman_active": true, "kinetic_energy": "O 83%", "motion": "turns PO₄ groups"}, {"frequency_cm-1": 130, "symmetry": "E (⊥ c)", "relative_intensity": 2, "raman_active": true, "kinetic_energy": "O 81%"}, {"frequency_cm-1": 135, "symmetry": "A1 (∥ c)", "relative_intensity": 0, "raman_active": true, "kinetic_energy": "O 68%, Mo 18%", "motion": "turns PO₄ groups"}, {"frequency_cm-1": 151, "symmetry": "E (⊥ c)", "relative_intensity": 0, "raman_active": true, "kinetic_energy": "O 75%, P 24%", "motion": "shifts PO₄ groups"}, {"frequency_cm-1": 155, "symmetry": "A2", "relative_intensity": null, "raman_active": false, "kinetic_energy": "O 34%, Mo 30%, P 24%"}, {"frequency_cm-1": 161, "symmetry": "A1 (∥ c)", "relative_intensity": 0, "raman_active": true, "kinetic_energy": "O 81%, P 17%", "motion": "shifts PO₄ groups"}, {"frequency_cm-1": 173, "symmetry": "A2", "relative_intensity": null, "raman_active": false, "kinetic_energy": "O 85%", "motion": "turns PO₄ groups"}, {"frequency_cm-1": 174, "symmetry": "E (⊥ c)", "relative_intensity": 0, "raman_active": true, "kinetic_energy": "Mo 34%, O 27%, P 21%"}, {"frequency_cm-1": 176, "symmetry": "E (⊥ c)", "relative_intensity": 0, "raman_active": true, "kinetic_energy": "O 45%, Mo 30%"}, {"frequency_cm-1": 176, "symmetry": "A1 (∥ c)", "relative_intensity": 0, "raman_active": true, "kinetic_energy": "O 51%, P 23%"}, {"frequency_cm-1": 185, "symmetry": "A1 (∥ c)", "relative_intensity": 0, "raman_active": true, "kinetic_energy": "O 89%", "motion": "turns PO₄ groups"}, {"frequency_cm-1": 208, "symmetry": "A2", "relative_intensity": null, "raman_active": false, "kinetic_energy": "O 79%"}, {"frequency_cm-1": 219, "symmetry": "E (⊥ c)", "relative_intensity": 4, "raman_active": true, "kinetic_energy": "O 81%", "motion": "turns PO₄ groups"}, {"frequency_cm-1": 231, "symmetry": "E (⊥ c)", "relative_intensity": 5, "raman_active": true, "kinetic_energy": "O 77%"}, {"frequency_cm-1": 245, "symmetry": "E (⊥ c)", "relative_intensity": 5, "raman_active": true, "kinetic_energy": "O 90%", "motion": "turns PO₄ groups"}, {"frequency_cm-1": 262, "symmetry": "A2", "relative_intensity": null, "raman_active": false, "kinetic_energy": "O 66%, Mo 29%"}, {"frequency_cm-1": 270, "symmetry": "A1 (∥ c)", "relative_intensity": 11, "raman_active": true, "kinetic_energy": "O 71%"}, {"frequency_cm-1": 275, "symmetry": "E (⊥ c)", "relative_intensity": 3, "raman_active": true, "kinetic_energy": "O 80%"}, {"frequency_cm-1": 280, "symmetry": "A2", "relative_intensity": null, "raman_active": false, "kinetic_energy": "O 66%, Ti 23%"}, {"frequency_cm-1": 293, "symmetry": "E (⊥ c)", "relative_intensity": 5, "raman_active": true, "kinetic_energy": "O 78%, Mo 16%"}, {"frequency_cm-1": 308, "symmetry": "E (⊥ c)", "relative_intensity": 48, "raman_active": true, "kinetic_energy": "O 59%, Ti 25%"}, {"frequency_cm-1": 309, "symmetry": "A1 (∥ c)", "relative_intensity": 0, "raman_active": true, "kinetic_energy": "O 72%, Ti 20%"}, {"frequency_cm-1": 326, "symmetry": "E (⊥ c)", "relative_intensity": 0, "raman_active": true, "kinetic_energy": "O 58%, Ti 20%, Mo 16%"}, {"frequency_cm-1": 326, "symmetry": "A1 (∥ c)", "relative_intensity": 29, "raman_active": true, "kinetic_energy": "O 78%"}, {"frequency_cm-1": 328, "symmetry": "A2", "relative_intensity": null, "raman_active": false, "kinetic_energy": "O 56%, Ti 26%"}, {"frequency_cm-1": 354, "symmetry": "E (⊥ c)", "relative_intensity": 20, "raman_active": true, "kinetic_energy": "O 86%", "motion": "bends PO₄ groups"}, {"frequency_cm-1": 365, "symmetry": "E (⊥ c)", "relative_intensity": 5, "raman_active": true, "kinetic_energy": "O 77%"}, {"frequency_cm-1": 377, "symmetry": "A2", "relative_intensity": null, "raman_active": false, "kinetic_energy": "O 84%, P 15%", "motion": "shifts PO₄ groups"}, {"frequency_cm-1": 403, "symmetry": "E (⊥ c)", "relative_intensity": 1, "raman_active": true, "kinetic_energy": "O 88%", "motion": "bends PO₄ groups"}, {"frequency_cm-1": 409, "symmetry": "A1 (∥ c)", "relative_intensity": 0, "raman_active": true, "kinetic_energy": "O 93%", "motion": "bends PO₄ groups"}, {"frequency_cm-1": 417, "symmetry": "E (⊥ c)", "relative_intensity": 0, "raman_active": true, "kinetic_energy": "O 93%", "motion": "bends PO₄ groups"}, {"frequency_cm-1": 438, "symmetry": "A1 (∥ c)", "relative_intensity": 0, "raman_active": true, "kinetic_energy": "O 99%", "motion": "bends PO₄ groups"}, {"frequency_cm-1": 438, "symmetry": "A2", "relative_intensity": null, "raman_active": false, "kinetic_energy": "O 95%", "motion": "bends PO₄ groups"}, {"frequency_cm-1": 444, "symmetry": "E (⊥ c)", "relative_intensity": 0, "raman_active": true, "kinetic_energy": "O 85%", "motion": "bends PO₄ groups"}, {"frequency_cm-1": 466, "symmetry": "A2", "relative_intensity": null, "raman_active": false, "kinetic_energy": "O 68%, Ti 19%"}, {"frequency_cm-1": 514, "symmetry": "E (⊥ c)", "relative_intensity": 0, "raman_active": true, "kinetic_energy": "O 53%, P 43%", "motion": "bends PO₄ groups"}, {"frequency_cm-1": 553, "symmetry": "E (⊥ c)", "relative_intensity": 0, "raman_active": true, "kinetic_energy": "P 54%, O 45%", "motion": "bends PO₄ groups"}, {"frequency_cm-1": 555, "symmetry": "A2", "relative_intensity": null, "raman_active": false, "kinetic_energy": "O 56%, P 44%", "motion": "bends PO₄ groups"}, {"frequency_cm-1": 560, "symmetry": "A1 (∥ c)", "relative_intensity": 2, "raman_active": true, "kinetic_energy": "O 46%, P 39%", "motion": "bends PO₄ groups"}, {"frequency_cm-1": 578, "symmetry": "E (⊥ c)", "relative_intensity": 0, "raman_active": true, "kinetic_energy": "O 54%, P 33%", "motion": "bends PO₄ groups"}, {"frequency_cm-1": 579, "symmetry": "A2", "relative_intensity": null, "raman_active": false, "kinetic_energy": "O 53%, P 47%", "motion": "bends PO₄ groups"}, {"frequency_cm-1": 599, "symmetry": "A1 (∥ c)", "relative_intensity": 0, "raman_active": true, "kinetic_energy": "O 55%, P 31%", "motion": "bends PO₄ groups"}, {"frequency_cm-1": 601, "symmetry": "E (⊥ c)", "relative_intensity": 0, "raman_active": true, "kinetic_energy": "O 53%, P 32%", "motion": "bends PO₄ groups"}, {"frequency_cm-1": 606, "symmetry": "E (⊥ c)", "relative_intensity": 0, "raman_active": true, "kinetic_energy": "O 64%, P 32%", "motion": "bends PO₄ groups"}, {"frequency_cm-1": 618, "symmetry": "A1 (∥ c)", "relative_intensity": 6, "raman_active": true, "kinetic_energy": "O 58%, P 42%", "motion": "bends PO₄ groups"}, {"frequency_cm-1": 656, "symmetry": "E (⊥ c)", "relative_intensity": 0, "raman_active": true, "kinetic_energy": "O 63%, P 28%", "motion": "bends PO₄ groups"}, {"frequency_cm-1": 668, "symmetry": "A2", "relative_intensity": null, "raman_active": false, "kinetic_energy": "O 63%, P 26%", "motion": "bends PO₄ groups"}, {"frequency_cm-1": 796, "symmetry": "E (⊥ c)", "relative_intensity": 0, "raman_active": true, "kinetic_energy": "O 72%, P 28%", "motion": "stretches P–O antisymmetrically"}, {"frequency_cm-1": 915, "symmetry": "A1 (∥ c)", "relative_intensity": 50, "raman_active": true, "kinetic_energy": "O 64%, P 35%", "motion": "stretches P–O antisymmetrically"}, {"frequency_cm-1": 918, "symmetry": "E (⊥ c)", "relative_intensity": 100, "raman_active": true, "kinetic_energy": "O 63%, P 36%", "motion": "stretches P–O antisymmetrically"}, {"frequency_cm-1": 938, "symmetry": "E (⊥ c)", "relative_intensity": 3, "raman_active": true, "kinetic_energy": "O 60%, P 38%", "motion": "stretches P–O antisymmetrically"}, {"frequency_cm-1": 986, "symmetry": "E (⊥ c)", "relative_intensity": 48, "raman_active": true, "kinetic_energy": "O 68%, P 31%", "motion": "stretches P–O antisymmetrically"}, {"frequency_cm-1": 997, "symmetry": "A2", "relative_intensity": null, "raman_active": false, "kinetic_energy": "O 65%, P 33%", "motion": "stretches P–O antisymmetrically"}, {"frequency_cm-1": 1057, "symmetry": "E (⊥ c)", "relative_intensity": 0, "raman_active": true, "kinetic_energy": "O 64%, P 36%", "motion": "stretches P–O antisymmetrically"}, {"frequency_cm-1": 1061, "symmetry": "E (⊥ c)", "relative_intensity": 52, "raman_active": true, "kinetic_energy": "O 63%, P 37%", "motion": "stretches P–O antisymmetrically"}, {"frequency_cm-1": 1067, "symmetry": "A1 (∥ c)", "relative_intensity": 32, "raman_active": true, "kinetic_energy": "O 59%, P 40%", "motion": "stretches P–O antisymmetrically"}, {"frequency_cm-1": 1084, "symmetry": "E (⊥ c)", "relative_intensity": 9, "raman_active": true, "kinetic_energy": "O 95%", "motion": "stretches P–O"}, {"frequency_cm-1": 1090, "symmetry": "A2", "relative_intensity": null, "raman_active": false, "kinetic_energy": "O 94%", "motion": "stretches P–O"}, {"frequency_cm-1": 1094, "symmetry": "E (⊥ c)", "relative_intensity": 0, "raman_active": true, "kinetic_energy": "O 90%", "motion": "stretches P–O"}, {"frequency_cm-1": 1108, "symmetry": "A1 (∥ c)", "relative_intensity": 0, "raman_active": true, "kinetic_energy": "O 99%", "motion": "stretches P–O symmetrically"}, {"frequency_cm-1": 1185, "symmetry": "A2", "relative_intensity": null, "raman_active": false, "kinetic_energy": "O 71%, P 29%", "motion": "stretches P–O antisymmetrically"}, {"frequency_cm-1": 1225, "symmetry": "A1 (∥ c)", "relative_intensity": 5, "raman_active": true, "kinetic_energy": "O 72%, P 28%", "motion": "stretches P–O antisymmetrically"}, {"frequency_cm-1": 1277, "symmetry": "A2", "relative_intensity": null, "raman_active": false, "kinetic_energy": "O 66%, P 34%", "motion": "stretches P–O antisymmetrically"}]}}, "structure": {"cell": {"a": 8.633, "c": 21.44}, "sites": [["Ti", "6a", 0, 0, -0.0004], ["Mo", "6a", 0, 0, 0.2201], ["P", "18b", 0.0029, 0.2859, 0.1096], ["O", "18b", 0.0205, 0.1927, 0.0527], ["O", "18b", 0.0283, 0.1961, 0.772], ["O", "18b", 0.1573, 0.468, 0.8361], ["O", "18b", 0.1657, 0.4708, 0.1157]], "relaxed_in": "r²SCAN+U (U = 1.4 eV on Ti and 2.7 eV on Mo)", "starting_structure": "a calculated one from the Materials Project"}, "ground_state": {"method": "r²SCAN+U", "program": "dft", "energy_above_hull_meV_per_atom": 19, "magnetic_order": "antiferromagnetic", "kind_of_order_is_decided_in_this_method": false}, "notes_on_the_results": {"notes": ["No line or strength counts as a value, since the structure is unstable.", "The Born charges, as means over directions and each element's atoms, are 6.36 for Ti, 7.17 for Mo, 5.16 for P and −2.42 for O. A line's dipole needn't follow from the mean Born charges, since their principal values run from 3.86 to 6.23 for P and from −5.68 to −0.92 for O.", "An imaginary frequency means that in r²SCAN+U the crystal would distort along that vibration. Moving the atoms along the vibration at 326i cm⁻¹ would lower the space group to Cc, or further, depending on how its components are combined.", "The remaining notes are on the crystal's structure and ground state.", "The magnetic order is undecided, since the lowest states are too close to rank with confidence.", "The gap depends on the order: in r²SCAN+U and on the same k-points, another state, with a net moment of 1.0 μB per formula unit, has a gap that is 0.32 eV narrower."]}, "run_times": {"this_property": ["r²SCAN+U finite-difference Γ-point phonons with their ground state (34 atoms, 4×4×4 k-mesh, spin-polarised): 1.9 h on 16 vCPUs (Intel Xeon).", "r²SCAN+U single point with Berry-phase polarisation, 35 runs (34 atoms, 5×5×5 k-mesh, spin-polarised): 30 s to 6.1 min each on 16 vCPUs, summing to 85 min.", "HSE06 single point (34 atoms, 16 k-points, spin-polarised): 2.5 min on 16 vCPUs (Intel Xeon).", "HSE06 DFPT permittivity and Born charges with their ground state (34 atoms, 16 k-points, spin-polarised): 26 min on 32 vCPUs (Intel Xeon).", "Together these used 67 vCPU-hours."]}}